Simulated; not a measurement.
{"formula": "In3Ga8Sn3", "space_group": "Immm", "property": "relaxed structure and formation energy", "method": {"name": "r²SCAN", "program": "dft", "known_error": "On alloys and other crystals with few anions or none in our tests, it missed measured formation enthalpies by 0.05 eV per atom and volumes by 1.5% on average. Its competing phases and elements may have used any of our builds. Put on one zero, their energies agreed within 0.13 meV per atom in nine of ten, but about one magnetic run in fifty ended in another state."}, "notes": ["A learned potential took the relaxation's first steps, and DFT finished it. No distortion of lower symmetry was looked for, except any that an order of spins or orbitals brings, so the crystal may be unstable against one.", "The values with spin–orbit coupling rest on a further run, with no atom moved. All the others leave it out.", "The hull is built from a list of measured and predicted phases of these elements, in the same method. Most of those were relaxed by a learned potential and then loosely by DFT, which in a few left the potential's cell as it was.", "The states at the Fermi level are averaged over about 0.1 eV.", "A label such as In1 counts that element's sites, in the structure's order.", "The formation energy is relative to tetragonal In, α-Ga and grey Sn.", "Our list of phases has no other structure of this formula, so none was compared.", "r²SCAN puts grey tin, the reference for Sn, about 0.1 eV per atom too far below white tin, the metal (against the real difference in Mehl et al., arXiv:2010.07168). So a metal's formation energy can be about 0.1 eV too high for each Sn atom, as our fit to measured intermetallics also finds, with a wide scatter. That changes its energy above the hull only where elemental Sn is a competing phase."], "values": {"formation_energy_eV_per_atom": 0.117, "energy_above_hull_meV_per_atom": 117, "cohesive_energy_eV_per_atom": 2.72, "band_gap_eV": 0.0, "states_at_fermi_level_per_eV_per_atom": 0.41, "unenhanced_sommerfeld_coefficient_mJ_per_K2_per_mol_of_atoms": 0.96, "density_g_per_cm3": 6.64, "volume_Å3_per_atom": 22.48, "magnetic_order": "none", "formation_energy_with_spin_orbit_eV_per_atom": 0.119, "band_gap_with_spin_orbit_eV": 0.0, "states_at_fermi_level_with_spin_orbit_per_eV_per_atom": 0.41, "dimensions_of_bonding": 3, "is_polar": false, "nearest_neighbours_Å": {"Ga–Ga": 2.53, "Ga–Sn": 2.96, "In–Ga": 3.07, "In–Sn": 3.21}, "neighbours": {"In1": "12 Ga (8 at 3.35 and 4 at 3.51 Å)", "In2": "6 Ga (4 at 3.07 and 2 at 3.45 Å) and 4 Sn (2 at 3.21 and 2 at 3.45 Å)", "Ga1": "5 Ga (1 at 2.65, 2 at 2.67 and 2 at 3.14 Å), 2 Sn at 3.00 Å and 4 In (1 at 3.45, 1 at 3.51 and 2 at 3.60 Å) [1 more Sn at 3.53 Å]", "Ga2": "4 Ga (1 at 2.53, 1 at 2.65 and 2 at 2.67 Å), 1 Sn at 2.96 Å and 4 In (2 at 3.07 and 2 at 3.35 Å)", "Sn1": "4 In at 3.21 Å and 4 Sn at 3.30 Å", "Sn2": "6 Ga (2 at 2.96 and 4 at 3.00 Å), 2 Sn at 3.30 Å and 2 In at 3.45 Å"}, "lowest_mixture_of_other_formulas": [{"formula": "Ga", "share_of_atoms": 0.571}, {"formula": "In", "share_of_atoms": 0.214}, {"formula": "Sn", "share_of_atoms": 0.214}], "energy_above_that_mixture_meV_per_atom": 117}, "structure": {"cell": {"a": 4.305, "b": 11.414, "c": 12.811}, "sites": [["In", "2a", 0, 0, 0], ["In", "4i", 0, 0, 0.3139], ["Ga", "8l", 0, 0.2488, 0.1607], ["Ga", "8l", 0, 0.3891, 0.326], ["Sn", "2d", 0.5, 0, 0.5], ["Sn", "4h", 0, 0.219, 0.5]], "relaxed_in": "r²SCAN", "before_relaxation": {"source": "a calculated one from the Alexandria database", "space_group": "Immm", "cell": {"a": 4.385, "b": 11.218, "c": 13.262}, "sites": [["In", "2a", 0, 0, 0], ["In", "4i", 0, 0, 0.305], ["Ga", "8l", 0, 0.2652, 0.1608], ["Ga", "8l", 0, 0.386, 0.3373], ["Sn", "2d", 0.5, 0, 0.5], ["Sn", "4h", 0, 0.2117, 0.5]]}}, "notes_on_the_results": {"notes": ["No moments survive from a start with parallel spins."]}, "run_times": {"relaxation_and_ground_state": ["The learned potential PET-MAD, first guess at the structure, which DFT may not use (14 atoms): 10 s on 4 vCPUs (AMD EPYC).", "r²SCAN single point, 3 runs (14 atoms): from 17 s (96 k-points, light settings) to 33 s (96 k-points, spin-polarised, light settings) on 4 vCPUs (Intel Xeon), summing to 69 s.", "r²SCAN relaxation, 2 runs (14 atoms): 23 s (135 k-points, 9 steps) and 67 s (288 k-points, 12 steps) on 16 vCPUs (Intel Xeon).", "r²SCAN single point with band energies (14 atoms, 135 k-points, bands at 126 k-points): 19 s on 16 vCPUs (Intel Xeon).", "r²SCAN single point with density of states (14 atoms, 81 k-points, 648-point k-mesh for the density of states): 10 s on 16 vCPUs (AMD EPYC).", "r²SCAN+SOC single point with density of states (14 atoms, 81 k-points, 648-point k-mesh for the density of states): 43 s on 16 vCPUs (Intel Xeon).", "Together these used 48 vCPU-minutes."]}}